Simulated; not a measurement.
{"formula": "CoAsS", "space_group": "Pca2_1", "property": "effective masses", "method": {"name": "r²SCAN without spin–orbit coupling or phonons, as the bare bands' conductivity masses, averaged over each edge's carriers at 300 K", "program": "The DFT code and BoltzTraP2 26.3.1", "known_error": "We have no test on the edges of a gap that may lie between d levels, whose masses depend strongly on the functional."}, "notes": ["A carrier's mass is the harmonic mean over directions.", "The distance to the next band is the least at one k-point, among the states within 0.1 eV of the edge.", "Coordinates of k are in the reciprocal axes of the conventional cell.", "The remaining notes are on the crystal's structure and ground state.", "A real form can lie above another if it is made at high pressure or temperature. DFT can also misrank two forms, as r²SCAN puts rutile above anatase, and hcp Co above bcc.", "The gap in r²SCAN is typically 20 to 30% too narrow, by our tests."], "caution": "The crystal's structure or ground state is in some doubt; see the notes after the results.", "values": {"electron_mass_mₑ": 2.5, "electron_masses_by_direction_mₑ": {"along b": 2.2, "along a": 2.5, "along c": 2.8}, "electron_density_of_states_mass_mₑ": 4.6, "effective_density_of_conduction_states_at_300_K_per_cm3": 2.4e+20, "conduction_bottom_at": "near k = (0, 0.08, 0)", "distance_to_the_next_conduction_band_eV": 0.02, "hole_mass_mₑ": 0.63, "hole_masses_by_direction_mₑ": {"along b": 0.58, "along a": 0.59, "along c": 0.72}, "hole_density_of_states_mass_mₑ": 2.4, "effective_density_of_valence_states_at_300_K_per_cm3": 9.2e+19, "valence_top_at": "near k = (0.37, 0.35, 0.03)", "distance_to_the_next_valence_band_eV": 0.12}, "structure": {"cell": {"a": 5.561, "b": 5.567, "c": 5.556}, "sites": [["Co", "4a", 0.0051, 0.2408, 0], ["As", "4a", 0.1198, 0.6305, 0.1178], ["S", "4a", 0.1175, 0.1307, 0.3808]], "relaxed_in": "r²SCAN", "starting_structure": "a measured one from the Crystallography Open Database"}, "ground_state": {"method": "r²SCAN", "program": "dft", "energy_above_hull_meV_per_atom": 6, "magnetic_order": "none"}, "notes_on_the_results": {"notes": ["The remaining notes are on the crystal's structure and ground state.", "The crystal lies 6 meV per atom above another structure of this formula, one from the Materials Project in space group Pmn2_1."]}, "run_times": {"this_property": ["r²SCAN single point with band energies, 2 runs (12 atoms, 54 k-points): 8 s (bands at 1 k-point) and 20 s (bands at 66 k-points) on 4 vCPUs (AMD EPYC).", "r²SCAN single point with band energies, 5 runs (12 atoms, 54 k-points): from 15 s (bands at 245 k-points) to 21 s (bands at 320 k-points) on 16 vCPUs (AMD EPYC), summing to 90 s.", "BoltzTraP2, band interpolation and Boltzmann transport (12 atoms, 8 bands, 785 irreducible k-points): 33 s on 4 vCPUs (AMD EPYC).", "Together these used 28 vCPU-minutes."]}}